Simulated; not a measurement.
{"formula": "TiS2", "space_group": "P6_3mc", "property": "second-order optical susceptibility", "method": {"name": "r²SCAN perturbation theory to third order, for the electrons at low frequency with the ions held, on the structure from r²SCAN+rVV10", "program": "The DFT code, with our own scripts for the figures over directions", "known_error": "The error of these figures isn't known, since our tests against measurement counted no such run."}, "notes": ["The response has local fields but no excitons, and keeps r²SCAN's own gap, which is about 0.3 eV on its k-mesh, though a mesh can miss the band edges."], "caution": "Some of these results are doubtful; see the notes after them.", "values": {"powder_d_pm_per_V": null, "largest_d_with_pump_and_harmonic_polarised_alike_pm_per_V": null}, "structure": {"cell": {"a": 3.411, "c": 11.697}, "sites": [["Ti", "2b", "1/3", "2/3", 0], ["S", "2a", 0, 0, 0.1205], ["S", "2b", "1/3", "2/3", 0.3801]], "relaxed_in": "r²SCAN+rVV10", "starting_structure": "a calculated one from the Open Quantum Materials Database"}, "ground_state": {"method": "r²SCAN+rVV10", "program": "dft", "energy_above_hull_meV_per_atom": 6, "magnetic_order": "none"}, "notes_on_the_results": {"notes": ["This run failed a check, so its figures are only in these notes, as calculated, and aren't given as values. In r²SCAN+rVV10 the gap is only 0.23 eV, under our limit of 0.3 eV, below which a response of third order may be far off. In r²SCAN+rVV10 the least direct gap is only 0.59 eV, under our limit of 0.7 eV, below which a response of third order depends strongly on the gap, and may not be converged.", "d = χ⁽²⁾/2 in pm/V, with x along a and z along c: d₃₃ = −73.3, d₃₁ = +11.0, and symmetry gives the rest.", "Kurtz and Perry's root mean square over orientations, as for a powder, is 29.8 pm/V. With the pump and its harmonic polarised alike, d reaches 73.3 pm/V, along c.", "The electrons' refractive index at low frequency is 4.460 for light polarised across c and 2.522 along it. Miller's ratio, the powder's d over the cube of the mean susceptibility of 14.4, is 0.010 pm/V. The run bounds its own numerical error at 0.03 pm/V in an entry of d.", "The remaining notes are on the crystal's structure and ground state.", "The crystal lies 6 meV per atom above another structure of this formula, one from the Materials Project in space group P-3m1.", "In r²SCAN+rVV10, a gap as narrow as this crystal's is often half the real one, or less."]}, "run_times": {"this_property": ["r²SCAN DFPT Raman tensors and χ⁽²⁾ with their ground state (6 atoms, 98 k-points, 900-point k-mesh for the density and further k-points of its own for the field's response): 4.6 min on 16 vCPUs (Intel Xeon)."]}}